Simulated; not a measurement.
{"formula": "RhVO4", "space_group": "Pnc2", "property": "electric field gradients and quadrupole couplings", "method": {"name": "r²SCAN", "program": "dft", "known_error": "In our tests on 74 crystals, 83 quadrupole couplings of various elements lay typically 10% from the measured ones, and within 25% four times in five, though small ones can be far off."}, "notes": ["The gradients are for atoms at rest. Vzz is the tensor's principal value of largest size. A coupling is the size of eQVzz/h, for the isotope's tabulated quadrupole moment Q (Stone, IAEA, INDC(NDS)-0833, 2021). A site's number counts its element's sites in the structure's order."], "caution": "Some of these results are doubtful; see the notes after them.", "values": {"sites": {"Rh": {"Vzz_1e21_V_per_m2": 3.32, "asymmetry": 0.35}, "V": {"Vzz_1e21_V_per_m2": 6.03, "asymmetry": 0.87, "Vzz_axis": "along c", "isotope": "51V", "quadrupole_coupling_size_MHz": 7.58, "highest_NQR_line_MHz": 1.49}, "O1": {"Vzz_1e21_V_per_m2": -9.59, "asymmetry": 0.49, "isotope": "17O", "quadrupole_coupling_size_MHz": 5.94, "highest_NQR_line_MHz": 1.71}, "O2": {"Vzz_1e21_V_per_m2": 4.49, "asymmetry": 0.81, "isotope": "17O", "quadrupole_coupling_size_MHz": 2.78, "highest_NQR_line_MHz": 0.758}}}, "structure": {"cell": {"a": 4.894, "b": 4.381, "c": 5.618}, "sites": [["Rh", "2a", 0, 0, 0], ["V", "2b", 0.5, 0, 0.3339], ["O", "4c", 0.1913, 0.2243, 0.2587], ["O", "4c", 0.3425, 0.7425, 0.5223]], "relaxed_in": "r²SCAN", "starting_structure": "a calculated one from the Alexandria database"}, "ground_state": {"method": "r²SCAN", "program": "dft", "energy_above_hull_meV_per_atom": 12, "magnetic_order": "none"}, "notes_on_the_results": {"notes": ["By Löwdin's projections, V's d orbitals hold 3.19 electrons, and dxy + dx²−y² − (dxz + dyz)/2 − dz² is +0.10, with z along the axis of Vzz. These counts move charge from anions to cations, so they compare only between sites with like neighbours, and to about 0.03 electron. A positive imbalance makes Vzz more positive, but uneven p orbitals, which aren't counted, often outweigh it.", "Where the asymmetry is near 1, Vzz's sign and axis say little.", "The remaining notes are on the crystal's structure and ground state.", "The crystal lies 12 meV per atom above another structure of this formula, one from our own calculations in space group Cmcm.", "In r²SCAN, a gap as narrow as this crystal's is often half the real one, or less."]}, "run_times": {"this_property": ["r²SCAN single point with electric field gradients (12 atoms, 336 k-points): 19 s on 4 vCPUs (AMD EPYC).", "r²SCAN single point (12 atoms, 336 k-points): 23 s on 4 vCPUs (AMD EPYC).", "Together these used 2.8 vCPU-minutes."]}}